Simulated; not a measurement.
{"formula": "TiBi4", "space_group": "Ibam", "property": "orbital make-up of the electronic states", "method": {"name": "r²SCAN+rVV10, with Löwdin's projections of the states", "program": "our DFT code", "known_error": "In our tests on 61 crystals, our DFT code and VASP agreed within 0.05 eV on a centre and 1 point on a share nine times in ten, but another choice of orbitals often changes a share by 10 to 60% of itself, and typically moves a centre by 0.1 eV, or by 0.3 for an early metal's d and 0.7 for a metal's p."}, "notes": ["Our DFT code projects the states on free atoms' orbitals, made orthogonal by Löwdin's method, and our own script averages over energy, so counts and shares are approximate.", "A shell's centre is the mean energy of the middle 80% of its filled states, over all its element's atoms, and its marks are the means around their 10% and 90% points. Its count includes its share of the bonds, so a formally empty shell has one too.", "Energies are from the Fermi level, and states are counted down to −17 eV. A shell may have gaps between its marks, so its centre is a mean and needn't be a level. Weight in a distant band can pull a mark far out, and the centre too.", "Densities of states are of both spins, and are converged to about 5%, except beside narrow peaks and in dips. Those at the Fermi level are averaged over about 0.1 eV, so beside a steep edge they take in its tail.", "The rest of the states lies in shells that aren't named, such as most elements' outer s, or in no orbital, as between the atoms. Most metals' empty p shells aren't projected on, so their neighbours' counts and shares take in part of that weight.", "These states are calculated without spin–orbit coupling, which would split Bi 6p."], "structure": {"cell": {"a": 7.274, "b": 13.403, "c": 5.848}, "sites": [["Ti", "4a", 0, 0, 0.25], ["Bi", "8j", 0.1585, 0.1671, 0], ["Bi", "8j", 0.1724, 0.4185, 0]], "relaxed_in": "r²SCAN+rVV10", "starting_structure": "a calculated one from the Alexandria database"}, "values": {"filled_shells": {"Ti 3d": {"electrons_per_atom": 3.0, "centre_eV": -1.32, "lower_mark_eV": -4.8, "upper_mark_eV": -0.2}, "Bi 6s": {"electrons_per_atom": 1.9, "centre_eV": -10.89, "lower_mark_eV": -12.5, "upper_mark_eV": -6.6}, "Bi 6p": {"electrons_per_atom": 3.1, "centre_eV": -2.72, "lower_mark_eV": -6.2, "upper_mark_eV": -0.6}}, "states_at_the_fermi_level_per_eV_per_atom": 0.57, "mean_states_per_eV_per_atom_in_ranges_from_the_fermi_level": {"−1.5 to 0 eV": 0.73, "−0.3 to 0 eV": 0.68, "0 to 0.3 eV": 0.47, "0 to 1.5 eV": 0.67}, "shares_at_the_fermi_level_percent": {"Bi 6p": 58, "Ti 3d": 34, "Bi 6s": 5, "the rest": 3}, "states_at_the_fermi_level_per_eV_per_atom_of_its_element": {"Ti 3d": 0.97, "Bi 6s": 0.036, "Bi 6p": 0.41}}, "ground_state": {"method": "r²SCAN+rVV10", "program": "our DFT code", "energy_above_hull_meV_per_atom": 77, "magnetic_order": "none"}, "notes_on_the_results": {"notes": ["Within 1.5 eV of the Fermi level the density of states, per eV and atom and averaged over about 0.1 eV, is highest (0.96) at +1.20 eV. Within 1.5 eV of the Fermi level it is lowest (0.46) at +0.15 eV."]}, "run_times": {"this_property": ["Our DFT code, r²SCAN+rVV10 single point with density of states (10 atoms, 7×7×7 k-mesh, 12×12×12 k-mesh for the density of states): 47 s on 16 vCPUs (AMD EPYC)."]}}